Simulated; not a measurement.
{"title": "Infrared bands before and after a step. SiH₃Cl(g) → SiH₃* + Cl*, at neighbouring atoms of two dimers in one row (bare Ge and bare Ge) on otherwise H-covered Si(001)-2×1", "sort": "dissociative adsorption", "process": "epitaxy on Si from the vapour, or its doping, pretreatment or contamination", "equation": "SiH₃Cl(g) → SiH₃* + Cl*", "surface": "H-covered Si(001)-2×1: rows of dimers, eight to a cell. Each dangling bond bears H, except at the reacting site. The site is neighbouring atoms of two dimers in one row (Ge and Ge), which are bare. What it costs to uncover a site isn't counted. In the equation, * marks a group on the surface.", "molecules": ["chlorosilane"], "series": [{"series": "dissociative adsorption, as the reaction changes (crystal: Si; face: (001)-2×1; cover of the other sites: H; at neighbouring atoms of two dimers in one row (bare Ge and bare Ge))", "what_changes": "the reaction", "here": "SiH₃Cl(g) → SiH₃* + Cl*"}, {"series": "dissociative adsorption, as the site's atoms change (reaction: SiH₃Cl(g) → SiH₃* + Cl*; crystal: Si; face: (001)-2×1; cover of the other sites: H; site: neighbouring atoms of two dimers in one row)", "what_changes": "the site's atoms", "here": "at neighbouring atoms of two dimers in one row (bare Ge and bare Ge)"}, {"series": "dissociative adsorption, as the site changes (reaction: SiH₃Cl(g) → SiH₃* + Cl*; crystal: Si; face: (001)-2×1; cover of the other sites: H; site's atoms: Ge and Ge)", "what_changes": "the site", "here": "at neighbouring atoms of two dimers in one row (bare Ge and bare Ge)"}], "method": {"structures": "The slab has 7 atomic layers, and was built at the bulk's r²SCAN+rVV10 lattice constants. Its lowest two layers are held, as is the underside's ending of H. The top's reconstruction and cover were chosen, and weren't tested against others. A learned potential (or in a few steps a rule) proposed the step's product, and r²SCAN+rVV10 in our DFT code relaxed it and the surface before the step. Lower forms may exist. The periodic cell is 15.37 by 15.37 Å at 90°, with about 10 Å of vacuum along z. For this record each method relaxed all but the 64 held atoms again, in that same cell, by our quasi-Newton optimiser on VASP's forces, to 0.015 eV/Å unless a doubt says otherwise.", "dft": "Plane-wave PAW DFT in VASP 6.6.1, with a cutoff of 520 eV, the single k-point (0.25, 0.25), Gaussian smearing of 0.02 eV, a dipole correction, and no spin unless a note says so. A value is r²SCAN+rVV10's unless it names another method.", "vibrations": "Each method's force constants are from central differences of its forces, at ±0.03 Å, or ±0.015 Å for an H on C, N, O, F or another H. Only the atoms whose positions are listed move: the added and the reacting groups, some other groups whose bond to H the step stretches, shortens or turns, and some of the atoms that hold them. The others are held in place, and atoms that a translation of the slab relates share their constants.", "bands": "A band gathers nearby modes with one assignment, and gives their summed intensity and their mean wavenumber, weighted by the intensities of r²SCAN+rVV10's modes. Another method's modes, and those with every moving H replaced by D, are matched by overlap, and left out where that is poor. Modes under 300 cm⁻¹ aren't given, nor the slab's own, nor most that are dark because like groups move out of phase. A band's coupling is the kinetic energy that the held neighbours would have as free masses, as a share of its own. It's stated from 4%, where the band is less sure, and the band is left out from 8%, or from 30% for a ligand's own motion. Some that are given still lie among the slab's own phonons, and would mix with them.", "assignments": "Our code makes the assignments, by each bond's share of the potential energy and the bends' kinetic energies. Shares are rough for bends, and for bonds in a ring or a bridge, so a name with a share under half is unsure too. “On” lists a group's bonded neighbours, and a dash says nothing of a bond's order. Symmetric and antisymmetric compare a bridge's bonds to like atoms, and otherwise the like bonds of the atom that is named first. A force constant is the Cartesian one between the bond's two atoms, along the bond, and not a valence one.", "intensities": "An intensity is the usual double-harmonic one, per mole of cells, for only the named directions of the field. The normal one is from the slope of the whole cell's dipole, so it includes the slab's screening, and is that for a field in the vacuum. That slope is found from the forces in fields of ±0.1 V/Å. The in-plane one sums both directions, from PBEsol's Born charges by perturbation theory, with no dipole correction. These are rough on so few k-points, and what their sum misses zero by is taken off the slab's own heavy atoms. ", "anharmonicity": "“With anharmonicity” is an estimate for stretches of H, which takes each bond as a Morse oscillator whose exponent is from DFT's forces at ±0.06 Å, with one exponent for all of a carbon's H. It's rough for hydrogen-bonded groups."}, "known_errors": ["Against 31 measured bands of groups on semiconductors, r²SCAN+rVV10's wavenumbers (with anharmonicity for stretches of H, and otherwise harmonic) are a median 0.6% off, or 12 cm⁻¹, with 12 too high. 30 are within 6%, and the worst is 7% off. Of 23 differences of 20 cm⁻¹ or more between like bands, 23 have the right sign, and their median error is 30%. That passed our marks, which were a median of 2.5%, nine in ten within 6%, four signs in five, and differences to 50%.", "Intensities weren't checked on surfaces. In 21 measured bands of 8 small gases, r²SCAN+rVV10's are a median 18% off, and lie between 0.7 and 1.6 times the measured ones, which are themselves unsure by 10 to 20%.", "The former's intensities of over 10 km/mol changed by a median of under 1% (at most 87%).", "The former's intensities of over 10 km/mol changed by a median 3% (at most 25%).", "Wavenumbers are unscaled, and are for this one structure at rest, with its periodic images moving in phase. Overtones, Fermi resonances, line widths, temperature, other conformers and sites, and coupling to groups that are held are all left out."], "after_the_step": {"moving_atoms": "Ge₂SiH₃Cl", "modes_given": "10 of 21", "bands": [{"assignment": "antisymmetric Si–H stretch of SiH₃ on Ge", "at": "Si159", "modes": 2, "harmonic_per_cm": {"r²SCAN+rVV10": 2228, "rev-vdW-DF2": 2159, "PBEsol": 2160}, "range_per_cm": [2223, 2236], "by_field_per_cm": {"normal": 2236, "in_plane": 2228}, "with_anharmonicity_per_cm": 2152, "harmonic_with_D_per_cm": 1610, "bond_Å": {"r²SCAN+rVV10": 1.482, "rev-vdW-DF2": 1.493, "PBEsol": 1.497}, "force_constant_eV_per_Å2": 17.0}, {"assignment": "symmetric Si–H stretch of SiH₃ on Ge", "at": "Si159", "modes": 1, "harmonic_per_cm": {"r²SCAN+rVV10": 2207, "rev-vdW-DF2": 2134, "PBEsol": 2135}, "with_anharmonicity_per_cm": 2130, "harmonic_with_D_per_cm": 1571, "bond_Å": {"r²SCAN+rVV10": 1.484, "rev-vdW-DF2": 1.496, "PBEsol": 1.499}, "force_constant_eV_per_Å2": 16.7}, {"assignment": "antisymmetric deformation of SiH₃ on Ge", "at": "Si159", "modes": 2, "harmonic_per_cm": {"r²SCAN+rVV10": 935, "rev-vdW-DF2": 903, "PBEsol": 883}, "range_per_cm": [929, 942], "harmonic_with_D_per_cm": 670}, {"assignment": "umbrella of SiH₃ on Ge", "at": "Si159", "modes": 1, "harmonic_per_cm": {"r²SCAN+rVV10": 853, "rev-vdW-DF2": 822, "PBEsol": 798}, "harmonic_with_D_per_cm": 631}, {"assignment": "rock of SiH₃ on Ge", "at": "Si159", "modes": 2, "harmonic_per_cm": {"r²SCAN+rVV10": 512, "rev-vdW-DF2": 492, "PBEsol": 482}, "range_per_cm": [507, 514], "harmonic_with_D_per_cm": 382, "normal_intensity_km_per_mol": {"r²SCAN+rVV10": 0.9, "rev-vdW-DF2": 0.9, "PBEsol": 0.8}}, {"assignment": "Ge–Cl stretch of Cl on Ge", "at": "Cl160", "modes": 1, "harmonic_per_cm": {"r²SCAN+rVV10": 373, "rev-vdW-DF2": 355, "PBEsol": 366}, "harmonic_with_D_per_cm": 372, "bond_Å": {"r²SCAN+rVV10": 2.201, "rev-vdW-DF2": 2.22, "PBEsol": 2.2}, "force_constant_eV_per_Å2": 10.7}, {"assignment": "Ge–Si stretch of SiH₃ on Ge", "at": "Si159", "modes": 1, "harmonic_per_cm": {"r²SCAN+rVV10": 351, "rev-vdW-DF2": 336, "PBEsol": 342}, "harmonic_with_D_per_cm": 340, "normal_intensity_km_per_mol": {"r²SCAN+rVV10": 0.0, "rev-vdW-DF2": 0.0, "PBEsol": 0.0}, "in_plane_intensity_km_per_mol": {"PBEsol": 0.8}, "bond_Å": {"r²SCAN+rVV10": 2.377, "rev-vdW-DF2": 2.392, "PBEsol": 2.379}, "force_constant_eV_per_Å2": 8.5}], "agreement": "rev-vdW-DF2's wavenumbers lie a mean 3.8% below r²SCAN+rVV10's, and it agrees on the order of 5 of 5 pairs of bands 20 to 200 cm⁻¹ apart. PBEsol's wavenumbers lie a mean 4.1% below r²SCAN+rVV10's, and it agrees on the order of 5 of 5 pairs of bands 20 to 200 cm⁻¹ apart.", "positions_Å": "Ge11 8.41 7.68 13.68; Ge15 8.39 11.54 13.81; Si159 7.54 11.52 16.03; Cl160 7.57 7.70 15.71; H161 8.41 10.70 16.90; H162 6.15 10.99 16.03; H163 7.53 12.92 16.54"}, "difference_spectrum": {"about": "r²SCAN+rVV10's harmonic spectrum of the moving groups alone, after the step less before, for a field along the normal, with Gaussian lines 20 cm⁻¹ wide at half height. These are its largest peaks above 1010 cm⁻¹ that come from the bands given, each as the km/mol of one line of the same height. A band that only shifts makes a loss beside a gain, though one of the two can be too low or too weak to be listed. Gases aren't included. Nor are any groups that were held, whose intensities can change by as much or more, as an adsorbate screens or turns them.", "peaks": [{"per_cm": 2236, "mostly": "antisymmetric Si–H stretch of SiH₃ on Ge"}, {"per_cm": 2207, "mostly": "symmetric Si–H stretch of SiH₃ on Ge"}]}, "notes": ["No bands were calculated before the step, where the reacting site has only bare atoms."], "run_times": ["r²SCAN+rVV10 relaxation in VASP, after a rough warm-up in PBEsol (163 atoms): 2,450 s on 32 vCPUs (AMD EPYC).", "r²SCAN+rVV10 force constants and dipole derivatives by finite differences in VASP, after a rough warm-up in PBEsol, 2 runs (163 atoms): 9,654 to 15,073 s each on 32 vCPUs (AMD EPYC, Intel Xeon).", "r²SCAN+rVV10 forces in two fields along the normal in VASP, after a rough warm-up in PBEsol (163 atoms): 1,452 s on 32 vCPUs (Intel Xeon).", "rev-vdW-DF2 relaxation in VASP, after a rough warm-up in PBEsol (163 atoms): 1,653 s on 16 vCPUs (Intel Xeon).", "rev-vdW-DF2 force constants and dipole derivatives by finite differences in VASP, after a rough warm-up in PBEsol (163 atoms): 12,388 s on 16 vCPUs (AMD EPYC).", "rev-vdW-DF2 forces in two fields along the normal in VASP, after a rough warm-up in PBEsol (163 atoms): 1,768 s on 16 vCPUs (AMD EPYC).", "PBEsol relaxation in VASP, after a rough warm-up in PBEsol (163 atoms): 599 s on 16 vCPUs (AMD EPYC).", "PBEsol force constants and dipole derivatives by finite differences in VASP, after a rough warm-up in PBEsol (163 atoms): 6,074 s on 16 vCPUs (AMD EPYC).", "PBEsol Born charges by perturbation theory in VASP, after a rough warm-up in PBEsol (163 atoms): 2,843 s on 16 vCPUs (AMD EPYC).", "PBEsol forces in two fields along the normal in VASP, after a rough warm-up in PBEsol (163 atoms): 1,071 s on 16 vCPUs (AMD EPYC)."]}